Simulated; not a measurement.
{"material": "amorphous SiO₂/largely crystalline HfO₂ with an oxide layer of 75% Al and 25% Sr", "family": "dipole layers between amorphous silica and largely crystalline hafnia", "design": {"dopant": "Al", "codopant": "Sr", "share": 25}, "added_cations_1e14_per_cm2": {"Al": 5.44, "Sr": 1.81}, "method": "Learned potentials made this structure. NEP89 quenched the two films, and PET-MAD relaxed them, and then, with every mass set to 25 u, melted the middle of the stack at 5000 K, held it at 3200 K for 4.5 ps, cooled it to 1400 K in 9 ps and then to 100 K, and relaxed it. r²SCAN at 500 eV (PAW, Γ point, dipole correction) then relaxed it for up to 12 steps, towards 0.12 eV/Å. Atoms tagged 0 stayed where the potentials put them, and those tagged 2 moved as one body. The undoped stacks' and crystalline oxides' values were calculated beforehand in the DFT code, with the same PAW files. A threshold shift is the vacuum step of a blank, which is the same stack with a layer of HfO₂, less this stack's.", "check_against_measurements": "This method missed its check: for six elements, differences between mean shifts were 0.32 V off, where 0.25 was allowed and predicting no change gives 0.44. That supports a large change's direction, and not its size. The other quantities are unchecked. Measured with Al alone, in other stacks: +40 mV for each 10¹⁴/cm² (Suarez-Segovia et al., IEEE Electron Device Letters), and +0.12 V for 0.56 nm of its oxide (Zheng et al., IEEE Transactions on Electron Devices, 2022). Measured with Sr alone, in other stacks: the most negative of five caps of unknown dose (Kirsch et al., Applied Physics Letters, 2008), whose shifts were 0.25 to 0.6 V in size (Sivasubramani et al., VLSI Symposium 2007).", "limits": "There is no silicon channel, gate metal or fixed charge, and the layer was put at the interface by hand. The potentials have no explicit long-range electrostatics. PET-MAD's energies favour large dipoles more than r²SCAN's do, so it probably exaggerates differences between layers. The slab's free faces can set its gap. The melt's height is fixed by an assumed volume for each oxide, which the added thickness mostly repeats.", "note": "This is one small glass. Its step scatters from glass to glass by 0.6 to 1.2 V, depending on the layer, so only the mean of many is a prediction. A state's shares are as the DFT code divides it among the atoms, and another division would give other shares.", "zero_of_the_shifts": "The blank only adds HfO₂ to HfO₂, which should shift nothing, yet its vacuum step lies 0.26 ± 0.05 V from that of the stack with no layer, for an unknown cause. So the zero of these shifts is unsure by about that much, and those from the blank were mostly more negative than the measured ones. This layer's mean shift is negative from the blank and positive from the stack with no layer, so the calculation doesn't show which way it moves a threshold.", "threshold_shift_of_all_cells_V": {"mean": -0.218, "standard_error": 0.081, "cells": 128, "mean_from_the_stack_with_no_layer": 0.046}, "r2SCAN": {"vacuum_step_hafnia_less_silica_eV": -2.726, "slab_gap_eV": 3.121, "highest_filled_state_shares": {"O": 0.95, "Si": 0.05, "Hf": 0.0, "Al": 0.0, "Sr": 0.0}, "lowest_empty_state_shares": {"O": 0.39, "Si": 0.0, "Hf": 0.6, "Al": 0.01, "Sr": 0.0}, "threshold_shift_V": 0.83, "largest_force_left_eV_per_angstrom": 0.104, "dopants": {"Al": {"effective_coordination_number": 4.32, "oxygen_bond_angstrom": 1.813, "share_of_its_oxygens_on_Si": 0.27, "share_of_its_oxygens_on_Hf": 0.73}, "Sr": {"effective_coordination_number": 6.37, "oxygen_bond_angstrom": 2.619, "share_of_its_oxygens_on_Si": 0.64, "share_of_its_oxygens_on_Hf": 0.57}}, "Si_O_Si_bridges": 44, "oxygens_on_one_Si": 9, "O_O_bonds": 0}, "structure_from_the_learned_potentials": {"cell_angstrom": [10.5, 10.5, 29.0], "elements": "O O O O Si Si O Si Si Si Si O O Si O O O O Si O O O Si O O O Si Si O Si Si Si Si O O O O Si O O O Si O Si O O O O Si O O O O O O Si Si O Si O O O O O Si O O O O Si O O Hf O O O O O O O O O O O O O O Hf O Hf O Hf O O Hf O O O O O Hf Hf O Hf O O O O O Hf O Hf Hf Hf O Hf O Hf O Hf O O O O O O Hf Hf Hf O Hf O O O Hf Hf Hf O O O O Hf Hf O O O Al O Al O Sr O Sr O O O O O Al Al O Al Al", "tags": "1110011010111111010010010010010001010111011110111000001101001110101001011121111211222112221122121211212122222221122212121212111222121121211211121111111111111111111", "positions_angstrom": [[1.772, 3.669, 11.159], [4.963, 6.14, 14.494], [2.524, 4.728, 14.152], [1.158, 9.436, 7.476], [10.282, 9.322, 8.282], [7.286, 7.173, 11.842], [4.164, 6.917, 11.049], [3.871, 9.848, 6.79], [1.646, 2.058, 11.53], [7.702, 5.45, 6.742], [3.668, 0.215, 9.829], [4.722, 3.856, 15.417], [1.097, 6.215, 10.976], [0.956, 6.985, 12.389], [7.319, 6.899, 13.474], [10.495, 1.885, 11.339], [6.388, 6.367, 6.542], [8.14, 0.857, 17.831], [8.786, 3.986, 9.135], [4.925, 8.612, 6.62], [10.287, 4.516, 9.479], [4.45, 1.598, 9.112], [5.206, 7.167, 7.303], [8.684, 10.076, 11.679], [5.641, 7.363, 8.868], [8.546, 9.056, 5.702], [6.6, 5.836, 14.58], [4.771, 2.083, 7.598], [7.656, 3.997, 6.007], [1.24, 4.819, 10.132], [1.164, 9.407, 5.864], [3.706, 4.853, 8.198], [9.131, 0.048, 6.105], [4.816, 4.932, 9.396], [3.899, 6.18, 7.263], [8.326, 3.394, 10.583], [9.299, 10.493, 7.735], [9.268, 2.823, 11.776], [6.478, 8.522, 11.515], [9.617, 3.855, 12.979], [9.624, 7.906, 7.822], [9.616, 8.84, 11.217], [3.096, 5.901, 16.377], [8.126, 0.279, 13.009], [2.945, 9.25, 10.697], [0.422, 7.996, 5.456], [2.414, 1.145, 10.477], [6.577, 5.977, 11.035], [5.301, 6.315, 10.073], [3.931, 3.467, 7.367], [6.352, 2.299, 7.466], [4.395, 0.877, 6.555], [0.125, 0.099, 5.399], [2.744, 9.601, 5.605], [8.737, 7.462, 11.188], [3.435, 8.186, 11.742], [9.46, 7.758, 6.186], [2.441, 7.484, 12.857], [7.792, 2.586, 6.813], [8.871, 6.288, 5.966], [8.991, 10.311, 14.259], [8.213, 1.915, 12.734], [0.213, 8.447, 12.33], [8.246, 1.367, 5.823], [5.593, 9.746, 12.076], [8.867, 2.793, 8.024], [2.008, 1.766, 13.093], [2.251, 5.004, 8.897], [7.91, 5.144, 8.347], [3.773, 5.09, 15.134], [3.472, 9.816, 8.378], [10.357, 9.284, 9.877], [4.25, 4.154, 19.466], [7.158, 6.309, 16.051], [1.466, 9.477, 23.599], [2.004, 10.14, 15.348], [5.949, 4.61, 18.474], [1.7, 7.86, 17.155], [3.553, 6.088, 19.819], [6.709, 5.979, 23.601], [3.458, 9.28, 19.917], [5.574, 1.816, 17.132], [1.781, 7.726, 21.782], [9.524, 9.482, 23.549], [9.52, 5.986, 23.556], [0.248, 5.614, 15.993], [0.252, 2.546, 19.612], [5.561, 0.729, 23.17], [4.311, 4.236, 21.589], [8.153, 5.982, 22.079], [5.468, 2.466, 19.749], [7.043, 9.343, 18.101], [4.311, 0.729, 21.584], [7.036, 4.231, 21.786], [7.297, 6.049, 18.089], [7.036, 0.73, 21.785], [0.354, 6.361, 18.973], [4.267, 5.989, 23.547], [8.466, 7.77, 17.916], [1.118, 4.371, 18.07], [5.565, 4.23, 23.173], [4.173, 0.715, 19.49], [7.035, 7.731, 21.788], [6.928, 2.682, 18.442], [1.784, 0.729, 21.782], [9.563, 0.73, 21.595], [9.523, 2.48, 23.55], [6.71, 9.481, 23.601], [1.781, 4.233, 21.776], [2.899, 9.478, 22.065], [4.268, 9.482, 23.538], [1.291, 9.766, 17.23], [0.604, 4.402, 14.504], [0.318, 0.728, 23.176], [9.562, 4.233, 21.596], [5.56, 7.73, 23.174], [0.352, 9.597, 19.208], [0.319, 4.229, 23.177], [9.792, 2.75, 15.217], [0.316, 7.728, 23.18], [8.356, 9.545, 19.904], [1.465, 5.975, 23.6], [8.416, 6.038, 19.917], [1.466, 2.482, 23.593], [9.93, 9.556, 16.487], [2.926, 2.497, 19.969], [9.236, 0.893, 16.018], [2.901, 5.98, 22.068], [8.151, 9.481, 22.078], [4.268, 2.481, 23.538], [9.963, 4.466, 19.373], [6.71, 2.48, 23.597], [8.457, 4.233, 18.03], [3.565, 3.412, 17.786], [8.153, 2.48, 22.076], [9.752, 7.919, 19.507], [2.9, 2.482, 22.063], [6.365, 9.712, 16.266], [8.225, 2.338, 19.965], [9.563, 7.727, 21.595], [2.23, 2.416, 15.925], [1.744, 2.476, 18.101], [9.614, 0.832, 19.41], [4.31, 7.729, 21.586], [5.855, 7.592, 18.726], [4.322, 1.123, 15.056], [5.966, 0.821, 15.663], [2.783, 0.604, 18.011], [1.447, 6.051, 17.287], [4.392, 8.973, 12.884], [3.579, 8.231, 15.193], [0.2, 1.205, 17.507], [9.39, 7.647, 15.147], [5.017, 0.118, 10.894], [7.439, 1.736, 15.243], [0.194, 6.165, 13.518], [5.847, 10.339, 19.18], [7.193, 4.404, 14.242], [2.552, 1.17, 14.66], [8.256, 3.058, 14.272], [6.521, 0.013, 13.189], [4.355, 7.714, 19.768], [4.087, 2.54, 16.312]]}, "structure_after_r2SCAN": {"cell_angstrom": [10.5, 10.5, 29.0], "elements": "O O O O Si Si O Si Si Si Si O O Si O O O O Si O O O Si O O O Si Si O Si Si Si Si O O O O Si O O O Si O Si O O O O Si O O O O O O Si Si O Si O O O O O Si O O O O Si O O Hf O O O O O O O O O O O O O O Hf O Hf O Hf O O Hf O O O O O Hf Hf O Hf O O O O O Hf O Hf Hf Hf O Hf O Hf O Hf O O O O O O Hf Hf Hf O Hf O O O Hf Hf Hf O O O O Hf Hf O O O Al O Al O Sr O Sr O O O O O Al Al O Al Al", "tags": "1110011010111111010010010010010001010111011110111000001101001110101001011121111211222112221122121211212122222221122212121212111222121121211211121111111111111111111", "positions_angstrom": [[1.735, 3.699, 11.145], [4.961, 6.186, 14.294], [2.508, 4.783, 14.002], [1.158, 9.436, 7.476], [10.282, 9.322, 8.282], [7.294, 7.236, 11.732], [4.145, 6.918, 11.035], [3.871, 9.848, 6.79], [1.591, 2.075, 11.424], [7.702, 5.45, 6.742], [3.644, 0.236, 9.805], [4.716, 3.9, 15.216], [1.1, 6.276, 10.918], [0.936, 7.038, 12.329], [7.344, 6.978, 13.362], [10.446, 1.903, 11.214], [6.388, 6.367, 6.542], [8.142, 0.9, 17.646], [8.786, 3.986, 9.135], [4.925, 8.612, 6.62], [10.27, 4.519, 9.509], [4.45, 1.598, 9.112], [5.206, 7.167, 7.303], [8.657, 10.116, 11.579], [5.641, 7.363, 8.868], [8.546, 9.056, 5.702], [6.594, 5.899, 14.412], [4.771, 2.083, 7.598], [7.656, 3.997, 6.007], [1.231, 4.856, 10.116], [1.164, 9.407, 5.864], [3.706, 4.853, 8.198], [9.131, 0.048, 6.105], [4.808, 4.926, 9.4], [3.899, 6.18, 7.263], [8.25, 3.413, 10.55], [9.299, 10.493, 7.735], [9.241, 2.843, 11.688], [6.475, 8.582, 11.419], [9.606, 3.877, 12.877], [9.624, 7.906, 7.822], [9.612, 8.882, 11.162], [3.142, 5.965, 16.212], [8.11, 0.312, 12.909], [2.936, 9.285, 10.702], [0.422, 7.996, 5.456], [2.354, 1.166, 10.37], [6.573, 6.004, 11.005], [5.284, 6.315, 10.06], [3.931, 3.467, 7.367], [6.352, 2.299, 7.466], [4.395, 0.877, 6.555], [0.125, 0.099, 5.399], [2.744, 9.601, 5.605], [8.737, 7.508, 11.066], [3.432, 8.197, 11.716], [9.46, 7.758, 6.186], [2.412, 7.533, 12.823], [7.792, 2.586, 6.813], [8.871, 6.288, 5.966], [8.986, 10.34, 14.149], [8.2, 1.943, 12.657], [0.157, 8.487, 12.327], [8.246, 1.367, 5.823], [5.58, 9.77, 12.032], [8.867, 2.793, 8.024], [1.928, 1.763, 12.979], [2.251, 5.004, 8.897], [7.91, 5.144, 8.347], [3.777, 5.146, 14.948], [3.472, 9.816, 8.378], [10.419, 9.315, 9.868], [4.249, 4.234, 19.229], [7.116, 6.384, 15.886], [1.484, 9.563, 23.367], [2.034, 10.148, 15.207], [5.951, 4.671, 18.261], [1.776, 7.92, 17.063], [3.54, 6.172, 19.596], [6.726, 6.065, 23.37], [3.459, 9.365, 19.685], [5.55, 1.831, 16.947], [1.798, 7.813, 21.55], [9.542, 9.568, 23.317], [9.538, 6.072, 23.324], [0.279, 5.681, 15.871], [0.256, 2.615, 19.409], [5.579, 0.815, 22.938], [4.329, 4.322, 21.357], [8.171, 6.068, 21.848], [5.484, 2.554, 19.531], [7.038, 9.392, 17.906], [4.328, 0.815, 21.352], [7.054, 4.317, 21.554], [7.291, 6.106, 17.887], [7.053, 0.816, 21.554], [0.355, 6.424, 18.79], [4.284, 6.075, 23.315], [8.463, 7.828, 17.704], [1.178, 4.445, 17.924], [5.583, 4.317, 22.942], [4.208, 0.806, 19.253], [7.053, 7.817, 21.556], [6.929, 2.746, 18.212], [1.802, 0.815, 21.55], [9.581, 0.817, 21.364], [9.54, 2.566, 23.319], [6.727, 9.567, 23.37], [1.799, 4.319, 21.544], [2.916, 9.564, 21.834], [4.286, 9.568, 23.307], [1.321, 9.813, 17.077], [0.602, 4.451, 14.386], [0.336, 0.815, 22.945], [9.58, 4.319, 21.365], [5.578, 7.816, 22.942], [0.361, 9.668, 19.047], [0.337, 4.316, 22.946], [9.787, 2.82, 15.118], [0.334, 7.814, 22.948], [8.362, 9.609, 19.688], [1.483, 6.062, 23.368], [8.422, 6.111, 19.706], [1.483, 2.569, 23.361], [9.955, 9.6, 16.359], [2.942, 2.573, 19.751], [9.254, 0.948, 15.863], [2.919, 6.067, 21.837], [8.169, 9.567, 21.846], [4.286, 2.568, 23.306], [9.965, 4.527, 19.154], [6.727, 2.566, 23.366], [8.464, 4.31, 17.802], [3.586, 3.453, 17.568], [8.171, 2.566, 21.844], [9.756, 7.988, 19.283], [2.918, 2.568, 21.832], [6.328, 9.747, 16.086], [8.238, 2.438, 19.734], [9.581, 7.814, 21.364], [2.228, 2.444, 15.74], [1.753, 2.539, 17.901], [9.623, 0.9, 19.198], [4.328, 7.815, 21.354], [5.84, 7.656, 18.515], [4.32, 1.165, 14.852], [5.963, 0.854, 15.452], [2.797, 0.676, 17.81], [1.495, 6.117, 17.132], [4.418, 8.96, 12.853], [3.683, 8.292, 15.148], [0.214, 1.256, 17.335], [9.376, 7.711, 14.998], [4.965, 0.18, 10.911], [7.446, 1.8, 15.137], [0.151, 6.18, 13.41], [5.868, 10.396, 19.003], [7.199, 4.464, 14.111], [2.544, 1.171, 14.495], [8.258, 3.12, 14.158], [6.511, 0.042, 13.145], [4.334, 7.796, 19.535], [4.084, 2.577, 16.097]]}, "run_times": ["melt and quench of 2 cells with the learned potential PET-MAD, 64 runs (163 atoms): 3,071 to 5,896 s each on 4 vCPUs (AMD EPYC, Intel Xeon).", "r²SCAN relaxation, 128 runs (163 atoms): 116 to 960 s each on 16 vCPUs (AMD EPYC, Intel Xeon).", "HSE06 single point, 4 runs (163 atoms): 497 to 855 s each on 16 vCPUs (AMD EPYC, Intel Xeon)."]}